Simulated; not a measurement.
{"formula": "Nb5Ru6Au", "space_group": "Immm", "property": "Mössbauer parameters", "of": {"nucleus": "197Au"}, "method": {"name": "r²SCAN", "program": "dft", "known_error": "Those of linear gold(I) were 11 to 38% too small, and those of square-planar gold(III) up to 1.9 mm/s off, most of all where the measured one is near zero."}, "notes": ["Spin–orbit coupling is left out, which can move the gradients at and beside Au. In our tests it moved some heavy elements' by next to nothing, and Bi's in Bi₂Se₃ by over half.", "Where the asymmetry is near 1, the signs and Vzz's axis say little.", "The line was fitted to shifts from −1.47 to +2.45 mm/s, so one outside that range may be further off."], "values": {"sites": {"Au": {"isomer_shift_mm_per_s": null, "quadrupole_splitting_mm_per_s": -0.74, "Vzz_1e21_V_per_m2": -6.2, "asymmetry": 0.89, "Vzz_axis": "along a"}}}, "structure": {"cell": {"a": 4.359, "b": 6.723, "c": 12.879}, "sites": [["Nb", "2a", 0, 0, 0], ["Nb", "4i", 0, 0, 0.3511], ["Nb", "4j", 0.5, 0, 0.1769], ["Ru", "4h", 0, 0.2778, 0.5], ["Ru", "8l", 0, 0.2294, 0.1711], ["Au", "2d", 0.5, 0, 0.5]], "relaxed_in": "r²SCAN", "starting_structure": "a calculated one from the Alexandria database"}, "ground_state": {"method": "r²SCAN", "program": "dft", "energy_above_hull_meV_per_atom": 47, "magnetic_order": "none"}, "notes_on_the_results": {"notes": ["The parameters are for atoms at rest. Velocities are for the γ ray of 77.3 keV. The splitting has the sign of eQVzz, for the ground level's tabulated quadrupole moment Q of +547 mb (Stone, IAEA, INDC(NDS)-0833, 2021).", "At Au the isomer shift comes out as +2.85 mm/s.", "By Löwdin's projections in the DFT code, Au's d orbitals hold 9.54 electrons, and dxy + dx²−y² − (dxz + dyz)/2 − dz² is 0.00, with z along the axis of Vzz. These counts move charge from anions to cations, so they compare only between sites with like neighbours, and to about 0.03 electron. A positive imbalance makes Vzz more positive, but uneven p orbitals, which aren't counted, often outweigh it.", "The isomer shift is against a source in Pt, from the density at the nucleus by a straight line that is fitted to the measured shifts of 12 sites. It misses those by nearly a fifth of their range, so the shift isn't given as a value."]}, "run_times": {"this_property": ["r²SCAN single point with electric field gradients (12 atoms, 1,024 k-points): 2.4 min on 4 vCPUs (Intel Xeon).", "r²SCAN single point with electric field gradients on a coarser k-mesh as a check (12 atoms, 480 k-points): 75 s on 4 vCPUs (Intel Xeon).", "r²SCAN single point (12 atoms, 480 k-points): 17 s on 16 vCPUs (AMD EPYC).", "Together these used 19 vCPU-minutes."]}}